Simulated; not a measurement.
{"formula": "Ca2GdRuO6", "space_group": "Pc", "property": "refractive index and optical absorption", "method": {"name": "r²SCAN by independent particles, moved to HSE06's gap, without excitons, local fields, phonons or spin–orbit coupling", "program": "dft", "known_error": "We have no test on magnets, and in our tests on 54 other crystals with direct gaps over 1.2 eV, it missed the refractive index measured below the gap by 3% on average."}, "notes": ["In a magnet one shift for all transitions is crude, and those within an ion's own shell, which colour many such crystals, are missing. r²SCAN misplaces the f levels of Gd, so the transitions from or to them are unreliable.", "The onsets share the error of HSE06's gap. In our one test on a magnet of a 4d or 5d metal HSE06's gap was about 2 eV wider than the measured one, and in 44 magnetic insulators of 3d metals it missed by 0.7 eV on average.", "Coordinates of k are in the reciprocal axes of the conventional cell.", "The remaining notes are on the crystal's structure and ground state.", "r²SCAN can choose the wrong magnetic order, or give one to a crystal that really has none."], "caution": "The crystal's structure or ground state is in some doubt; see the notes after the results.", "values": {"refractive_index_at_long_wavelengths": 2.2, "electronic_permittivity": 4.85, "refractive_index_at_589_nm": 2.32, "refractive_index_at_589_nm_by_polarisation": {"nearly perpendicular to the bc plane": 2.27, "along b": 2.33, "at 9° from c": 2.34}, "birefringence_at_long_wavelengths": 0.05, "birefringence_at_589_nm": 0.068, "abbe_number": 11, "onset_of_direct_absorption_at_1_per_μm_eV": 2.99, "onset_above_band_gap_eV": 0.25, "onset_of_direct_absorption_at_10_per_μm_eV": 3.07, "direct_absorption_at_589_nm_per_μm": 0, "efficiency_of_an_ideal_solar_cell_0.5_μm_thick_by_direct_absorption_percent": 4.3}, "structure": {"cell": {"a": 5.499, "b": 5.825, "c": 9.692, "beta": 124.65}, "sites": [["Ca", "2a", 0, 0.1897, 0], ["Ca", "2a", 0.2644, 0.2433, 0.7463], ["Gd", "2a", 0.5293, 0.3159, 0.491], ["Ru", "2a", 0.7631, 0.2492, 0.2456], ["O", "2a", 0.1201, 0.1943, 0.4735], ["O", "2a", 0.4191, 0.3079, 0.0183], ["O", "2a", 0.5279, 0.0779, 0.3029], ["O", "2a", 0.6606, 0.4743, 0.819], ["O", "2a", 0.8517, 0.0364, 0.6727], ["O", "2a", 0.9957, 0.4322, 0.1932]], "relaxed_in": "r²SCAN", "starting_structure": "a guess, made by putting other elements into another crystal's structure, and relaxing or resizing it with learned potentials"}, "ground_state": {"method": "r²SCAN", "program": "dft", "energy_above_hull_meV_per_atom": 0, "magnetic_order": "antiferromagnetic"}, "notes_on_the_results": {"notes": ["Every transition is moved up by 1.32 eV, which makes the least direct gap 2.89 eV, as in HSE06. The band gap in HSE06 is 2.74 eV, and without phonons nothing is absorbed between the two.", "The transition across r²SCAN's least direct gap, at the zone-boundary point k = (0.5, 0.5, −1), is forbidden or nearly so: its Kane energy 2|p|²/m is under 0.01 eV. No transition at that point up to 3.0 eV higher has a mean Kane energy of 1 eV.", "The polarisations' onsets lie close together: their spread, from where one reaches 1 per μm to where all do, is 0.05 eV.", "Up to 10 eV, the mean ε₂, smoothed by 0.1 eV, has peaks of 2.4 at 3.2 eV, 5.7 at 4.4 eV, 4.6 at 7.2 eV and 5.8 at 8.9 eV.", "Sunlight (AM1.5G) offers 3.6 mA/cm² above the band gap of 2.74 eV, of which a film 500 nm thick on a mirror, with no reflection at its front, absorbs 2.0 by direct transitions. With only the radiative loss of a perfect absorber with that gap, a film's efficiency would be 4.3%.", "The remaining notes are on the crystal's structure and ground state.", "Without a U, the gap in r²SCAN of a compound with moments on an open d shell can be several times too narrow.", "The ground state leaves out spin–orbit coupling, which is strong on Ru, and can change or remove the moments, and with them the order and any gap."]}, "run_times": {"this_property": ["HSE06 single point with band energies (20 atoms, 36 k-points, bands at 8 k-points, spin-polarised): 1.7 min on 16 vCPUs (Intel Xeon).", "r²SCAN single point with independent-particle optics (20 atoms, 150 k-points, 75-point k-mesh for the optics, 201 bands, k·p interpolation between the k-points, spin-polarised): 76 s on 16 vCPUs (AMD EPYC).", "r²SCAN single point with independent-particle optics (20 atoms, 150 k-points, 1 k-point for the optics, 83 empty bands, spin-polarised): 4.9 min on 16 vCPUs (Intel Xeon).", "Together these used 2.1 vCPU-hours."]}}